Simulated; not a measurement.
{"formula": "Na2CuP4O12", "space_group": "C2/c", "property": "effective masses", "method": {"name": "r²SCAN without spin–orbit coupling or phonons, as the bare bands' conductivity masses, averaged over each edge's carriers at 300 K", "program": "The DFT code and BoltzTraP2 26.3.1", "known_error": "We have no test on magnets or on bands as narrow as its electrons' and holes', whose masses depend strongly on the functional, and whose real carriers often hop as small polarons."}, "notes": ["A carrier's mass is the harmonic mean over directions.", "The distance to the next band is the least at one k-point, among the states within 0.1 eV of the edge.", "A density-of-states mass is that of one band with both spins which would hold as many carriers.", "The moments are held in their order, which a real crystal may have lost at 300 K. Another order, even of nearly the same energy, can halve or double a heavy mass.", "Values are capped at 50 mₑ. A heavier mass is only rough, and the interpolation's noise can make it far too light.", "The remaining notes are on the crystal's structure and ground state.", "r²SCAN can choose the wrong magnetic order, or give one to a crystal that really has none."], "caution": "Some of these results are doubtful; see the notes after them.", "structure": {"cell": {"a": 9.408, "b": 13.348, "c": 7.767, "beta": 95.4}, "sites": [["Na", "8f", 0.1743, 0.1426, 0.1955], ["Cu", "4e", 0, 0.6378, 0.25], ["P", "8f", 0.1041, 0.1555, 0.6232], ["P", "8f", 0.1385, 0.4264, 0.1765], ["O", "4e", 0, 0.379, 0.25], ["O", "4e", 0, 0.896, 0.25], ["O", "8f", 0.0496, 0.138, 0.4413], ["O", "8f", 0.1226, 0.462, 0.6597], ["O", "8f", 0.1351, 0.2611, 0.6843], ["O", "8f", 0.1737, 0.3674, 0.0253], ["O", "8f", 0.2444, 0.0897, 0.6616]], "relaxed_in": "r²SCAN", "starting_structure": "a measured one from the Crystallography Open Database"}, "values": {"electron_mass_mₑ": 31, "electron_masses_by_direction_mₑ": {"along b": 16, "along a": 31, "normal to the ab plane": "over 50"}, "electron_density_of_states_mass_mₑ": 13, "effective_density_of_conduction_states_at_300_K_per_cm3": 1.2e+21, "conduction_bottom_at": "Γ", "distance_to_the_next_conduction_band_of_its_spin_eV": 0.0, "distance_to_the_conduction_bottom_of_the_other_spin_eV": 3.22, "hole_mass_mₑ": "over 50", "hole_masses_by_direction_mₑ": {"at 9° from [101]": 42, "at 2° from [10−1]": "over 50", "along b": "over 50"}, "hole_density_of_states_mass_mₑ": 13, "effective_density_of_valence_states_at_300_K_per_cm3": 1.2e+21, "valence_top_at": "Γ", "distance_to_the_next_valence_band_of_its_spin_eV": 0.0, "distance_to_the_valence_top_of_the_other_spin_eV": 0.33}, "ground_state": {"method": "r²SCAN", "program": "dft", "energy_above_hull_meV_per_atom": 0, "magnetic_order": "ferromagnetic", "kind_of_order_is_decided_in_this_method": false}, "notes_on_the_results": {"notes": ["Electrons, whose edge lies at Γ: 15.7 mₑ along b, 31.2 along a and 2000 normal to the ab plane, with a harmonic mean of 31.1. Their density-of-states mass, that of one band with both spins which would hold as many carriers as all their valleys do, is 13.4 mₑ. Two bands of one spin meet at the edge. The other spin's edge lies about 3.22 eV higher.", "Holes, whose edge lies at Γ: 42.0 mₑ at 9° from [101], 170 at 2° from [10−1] and 210 along b, with a harmonic mean of 87. Their density-of-states mass, that of one band with both spins which would hold as many carriers as all their valleys do, is 13.2 mₑ. At the edge's own wavevector, the next band of its spin lies 0.05 eV lower. Among the states within 0.1 eV of the edge, that vertical distance falls to zero. The other spin's edge lies about 0.33 eV lower.", "The gap of these bands, 1.88 eV, is well under HSE06's, 4.69, but HSE06 can overstate the gaps of such compounds, so either may be the nearer.", "The interpolation failed our checks on a uniform k-mesh of 120 points, so these masses are from one of 360, with any finer points near the band edges.", "The remaining notes are on the crystal's structure and ground state.", "The magnetic order is undecided, since the lowest states are too close to rank with confidence.", "Without a U, the gap in r²SCAN of a compound with moments on an open d shell can be several times too narrow."]}, "run_times": {"this_property": ["r²SCAN single point with band energies, 8 runs (38 atoms, 80 k-points, spin-polarised): from 40 s (bands at 42 k-points) to 4.3 min (bands at 320 k-points) on 16 vCPUs (AMD EPYC), summing to 17 min.", "BoltzTraP2, band interpolation and Boltzmann transport, 2 runs (38 atoms, 6 bands): 3 s (42 irreducible k-points) and 4 s (251 irreducible k-points) on 4 vCPUs (Intel Xeon).", "Together these used 4.6 vCPU-hours."]}}